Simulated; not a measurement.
{"formula": "La3YPt8", "space_group": "R3m", "property": "electric field gradients and quadrupole couplings", "method": {"name": "r²SCAN", "program": "dft", "known_error": "These runs use's own PAW data, which differ from the ground state's."}, "notes": ["The gradients are for atoms at rest. Vzz is the tensor's principal value of largest size. A coupling is the size of eQVzz/h, for the isotope's tabulated quadrupole moment Q (Stone, IAEA, INDC(NDS)-0833, 2021). A site's number counts its element's sites in the structure's order.", "Spin–orbit coupling is left out, which can move the gradients at and beside Pt. In our tests it moved some heavy elements' by next to nothing, and Bi's in Bi₂Se₃ by over half.", "At La1, La2, La3 and Y, a coarser mesh of k-points may change the gradient by up to a quarter, or by 0.04 × 10²¹ V/m² where it is small."], "values": {"sites": {"La1": {"Vzz_1e21_V_per_m2": 2.81, "asymmetry": 0.0, "isotope": "139La", "quadrupole_coupling_size_MHz": 14.0, "highest_NQR_line_MHz": 3.0}, "La2": {"Vzz_1e21_V_per_m2": -0.91, "asymmetry": 0.0, "isotope": "139La", "quadrupole_coupling_size_MHz": 4.55, "highest_NQR_line_MHz": 0.975}, "La3": {"Vzz_1e21_V_per_m2": -2.72, "asymmetry": 0.0, "isotope": "139La", "quadrupole_coupling_size_MHz": 13.6, "highest_NQR_line_MHz": 2.91}, "Y": {"Vzz_1e21_V_per_m2": 0.37, "asymmetry": 0.0}, "Pt1": {"Vzz_1e21_V_per_m2": -19.4, "asymmetry": 0.0, "Vzz_axis": "along c"}, "Pt2": {"Vzz_1e21_V_per_m2": -26.6, "asymmetry": 0.0, "Vzz_axis": "along c"}, "Pt3": {"Vzz_1e21_V_per_m2": -22.2, "asymmetry": 0.3, "Vzz_axis": "at 34° to its shortest bond (to Pt)"}, "Pt4": {"Vzz_1e21_V_per_m2": -23.8, "asymmetry": 0.26, "Vzz_axis": "at 35° to its shortest bond (to Pt)"}}}, "structure": {"cell": {"a": 5.5, "c": 26.961}, "sites": [["La", "3a", 0, 0, 0], ["La", "3a", 0, 0, 0.1257], ["La", "3a", 0, 0, 0.5006], ["Y", "3a", 0, 0, 0.6249], ["Pt", "3a", 0, 0, 0.3125], ["Pt", "3a", 0, 0, 0.8128], ["Pt", "9b", 0.1663, 0.8337, 0.8974], ["Pt", "9b", 0.1677, 0.8323, 0.3949]], "relaxed_in": "r²SCAN", "starting_structure": "a calculated one from the Alexandria database"}, "ground_state": {"method": "r²SCAN", "program": "dft", "energy_above_hull_meV_per_atom": 24, "magnetic_order": "none"}, "notes_on_the_results": {"notes": ["By Löwdin's projections in the DFT code, Pt2's d orbitals hold 8.95 electrons, and dxy + dx²−y² − (dxz + dyz)/2 − dz² is +0.08, with z along the axis of Vzz; Pt3's d orbitals hold 8.94 electrons, and dxy + dx²−y² − (dxz + dyz)/2 − dz² is +0.09, with z along the axis of Vzz; Pt4's d orbitals hold 8.95 electrons, and dxy + dx²−y² − (dxz + dyz)/2 − dz² is +0.10, with z along the axis of Vzz. These counts move charge from anions to cations, so they compare only between sites with like neighbours, and to about 0.03 electron. A positive imbalance makes Vzz more positive, but uneven p orbitals, which aren't counted, often outweigh it.", "The gradient at Pt1, Pt2, Pt3 and Pt4 is what is left of large parts that cancel.", "We haven't compared a gradient at Pt1, Pt2, Pt3 and Pt4 with measurement, so the known error doesn't cover it."]}, "run_times": {"this_property": ["r²SCAN single point with electric field gradients (12 atoms, 864 k-points): 79 s on 4 vCPUs (Intel Xeon).", "r²SCAN single point with electric field gradients on a coarser k-mesh as a check (12 atoms, 500 k-points): 65 s on 4 vCPUs (Intel Xeon).", "r²SCAN single point (12 atoms, 500 k-points): 67 s on 4 vCPUs (AMD EPYC).", "Together these used 14 vCPU-minutes."]}}